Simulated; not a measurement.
{"formula": "Sc4C2Bi", "space_group": "R-3m", "property": "magnetic moments under pressure", "method": {"name": "r²SCAN, from cells of slightly less and more volume with the shape and atoms relaxed, at 0 K", "program": "dft", "known_error": "In our tests of r²SCAN on three strongly magnetic metals, the net moment's fall with pressure was within 12% of the measured one in two of them, but three times too small in YFe₂, and in 29 crystals whose d ln m/d ln V was 1 or more, another meta-GGA found no magnetic order in half, and typically differed by a factor of two in the rest."}, "notes": ["The values leave out spin–orbit coupling."], "caution": "The crystal's structure or ground state is in some doubt; see the notes after the results.", "structure": {"cell": {"a": 3.4, "c": 38.888}, "sites": [["Sc", "6c", 0, 0, 0.1269], ["Sc", "6c", 0, 0, 0.2682], ["C", "6c", 0, 0, 0.428], ["Bi", "3a", 0, 0, 0]], "relaxed_in": "r²SCAN", "starting_structure": "a calculated one from the Alexandria database"}, "values": {"log_moment_slope_with_log_volume": 0.45, "hydrostatic_bulk_modulus_GPa": 88.7}, "ground_state": {"method": "r²SCAN", "program": "dft", "energy_above_hull_meV_per_atom": 61, "magnetic_order": "antiferromagnetic"}, "notes_on_the_results": {"notes": ["With 2% less and more volume (steps of 0.02 in ln V), and the shape and atoms relaxed, in the same magnetic order, the pressure changes by +1.85 and −1.69 GPa, which is a bulk modulus of 88.7 GPa. Each 1% of volume changes a by 0.29% and c by 0.42%.", "The integral of the spin density's size, which is 0.17 μB per atom, changes by −0.83% when squeezed and by +0.98% when stretched, so d ln m/d ln V is 0.45.", "The remaining notes are on the crystal's structure and ground state.", "Only some starts reach its moments, and DFT often gives such a metal moments that the real one lacks, so this one's may not be real."]}, "run_times": {"this_property": ["r²SCAN relaxation in a fixed cell, 5 runs (7 atoms, 675 k-points, spin-polarised): from 13 s (2 steps) to 42 s (3 steps) on 16 vCPUs, summing to 2.2 min."]}}